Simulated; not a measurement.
{"series": "Cu on Cd's site in different crystals", "what_changes": "the host, in order of its band gap", "about": "These values are gathered from the members' own records, and the series may have further members that aren't given here. A pair of members is compared in the methods that have both. The methods disagree on it if two put it in opposite orders, each by more than any stated margin, and it's otherwise too close to tell if one is within that margin. Signs are counted likewise. A percentage is null where the mean size is within the margin. Agreement between methods doesn't show that they're right.", "quantities": [{"quantity": "the acceptor level, at which it turns negative, in eV above the valence-band top", "methods_and_checks": ["Each member is one guest atom in a supercell at one k-point, corrected for the cell's size, and usually by a larger cell in r²SCAN, which in narrow gaps has four. With VASP its structures were searched for in PBEsol and relaxed in r²SCAN, with rVV10 where that is named. The hybrids HSE06 and DD-RSH-CAM, in our DFT code, start mainly from those and from each other's, and r²SCAN's levels are set against HSE06's band edges, so the three aren't independent. Spin–orbit coupling is left out. Where an element has several sites, members may be on different ones. A value that isn't settled is left out, and the members' own records have further doubts. On 104 measured levels r²SCAN was 14% of the gap off on average, which passed our mark. It missed on 3d metals on a site and in Ge. On 105 measured levels HSE06 was 13% of the gap off on average, which passed our mark. It missed on 3d metals on a site, on interstitials and in Ge. On 98 measured levels DD-RSH-CAM was 16% of the gap off on average, which passed our mark. It missed on 3d metals on a site, on interstitials, in Ge, on single acceptors, on interstitial hydrogen and on 3d metals. The tests of the method as it's run here weren't blind: the calculation, and our rules for which values count, were refined after results on those cases had been seen, though nothing was fitted to them. In earlier blind tests against measurement, all three passed our mark on hydrogen and missed it on single donors, and r²SCAN passed it on 3d metals and missed it on single acceptors. A level in the gap is never negative, so the tally of signs says nothing here."], "members": [{"member": "CdSe (P6_3mc)", "note": "It rests on a trapped carrier's orbital in r²SCAN+rVV10.", "r²SCAN+rVV10": 1.04, "HSE06": 0.65, "DD-RSH-CAM": 1.67}, {"member": "CdTe (F-43m)", "note": "It rests on a trapped carrier's orbital in r²SCAN+rVV10.", "r²SCAN+rVV10": 0.52, "HSE06": 0.25, "DD-RSH-CAM": 0.76}, {"member": "CdS (F-43m)", "note": "It rests on a trapped carrier's orbital in r²SCAN.", "r²SCAN": 1.45, "HSE06": 1.01, "DD-RSH-CAM": 2.27}, {"member": "CdS (P6_3mc)", "note": "It rests on a trapped carrier's orbital in r²SCAN+rVV10.", "r²SCAN+rVV10": 1.43, "HSE06": 1.03, "DD-RSH-CAM": 2.3}, {"member": "Mg3CdTe4 (P-43m)", "r²SCAN+rVV10": 0.89, "HSE06": 0.69, "DD-RSH-CAM": 1.57}], "agreement": {"margin": 0.05, "all methods": {"on_each_member's_sign": {"agree": 5, "disagree": 0}, "on_each_pair's_order": {"agree": 8, "disagree": 0, "too_close_to_tell": 2}}, "DD-RSH-CAM against HSE06": {"on_each_member's_sign": {"agree": 5, "disagree": 0}, "on_each_pair's_order": {"agree": 8, "disagree": 0, "too_close_to_tell": 2}, "mean_difference": 0.988, "mean_absolute_difference_as_percent_of_the_mean_size": 136.1, "mean_absolute_difference_in_changes_between_members_as_percent_of_their_mean_size": 99.0}, "r²SCAN+rVV10 against HSE06": {"on_each_member's_sign": {"agree": 4, "disagree": 0}, "on_each_pair's_order": {"agree": 5, "disagree": 0, "too_close_to_tell": 1}, "mean_difference": 0.315, "mean_absolute_difference_as_percent_of_the_mean_size": 48.1, "mean_absolute_difference_in_changes_between_members_as_percent_of_their_mean_size": 30.3}}}, {"quantity": "formation energy from the elements at 0 K, with the Fermi level in mid-gap, in eV", "methods_and_checks": ["The guest comes from its element at 0 K, and any atom that it replaces returns to its own, so no compound limits their chemical potentials. The Fermi level is in the middle of HSE06's gap, and each method has its own lowest charge there. The elements have r²SCAN's structures and magnetic orders in each method, but for weak moments and moves worth under 0.05 eV, and any change that r²SCAN found in a larger supercell is added in each. Unless it's noted otherwise, the r²SCAN and rev-vdW-DF2 values are VASP's, shifted by our DFT code's difference from it on single points in r²SCAN. The HSE06 value comes from the same code and supercells as its levels, with no dispersion forces. The rev-vdW-DF2 value comes from single points in VASP on r²SCAN's structures and spins, at each charge within 0.5 eV of the lowest in r²SCAN. HSE06's and rev-vdW-DF2's formation energies haven't been checked against measurements."], "members": [{"member": "CdSe (P6_3mc)", "note": "The charge in mid-gap is 0 in r²SCAN+rVV10, −1 in HSE06.", "r²SCAN+rVV10": 1.57, "HSE06": 1.56}, {"member": "CdTe (F-43m)", "r²SCAN+rVV10": 1.27, "HSE06": 0.97, "rev-vdW-DF2": 0.97}, {"member": "CdS (F-43m)", "note": "The charge in mid-gap is 0 in r²SCAN, −1 in HSE06.", "r²SCAN": 1.52, "HSE06": 1.73}, {"member": "CdS (P6_3mc)", "r²SCAN+rVV10": 1.5}, {"member": "Mg3CdTe4 (P-43m)", "r²SCAN+rVV10": 1.43, "HSE06": 1.07, "rev-vdW-DF2": 1.15}], "agreement": {"margin": 0.1, "all methods": {"on_each_member's_sign": {"agree": 4, "disagree": 0}, "on_each_pair's_order": {"agree": 2, "disagree": 0, "too_close_to_tell": 1}}, "HSE06 against r²SCAN+rVV10": {"on_each_member's_sign": {"agree": 3, "disagree": 0}, "on_each_pair's_order": {"agree": 2, "disagree": 0, "too_close_to_tell": 1}, "mean_difference": -0.223, "mean_absolute_difference_as_percent_of_the_mean_size": 15.7, "mean_absolute_difference_in_changes_between_members_as_percent_of_their_mean_size": 116.7}, "rev-vdW-DF2 against r²SCAN+rVV10": {"on_each_member's_sign": {"agree": 2, "disagree": 0}, "on_each_pair's_order": {"agree": 1, "disagree": 0}, "mean_difference": -0.29, "mean_absolute_difference_as_percent_of_the_mean_size": 21.5, "mean_absolute_difference_in_changes_between_members_as_percent_of_their_mean_size": 12.5}}}]}